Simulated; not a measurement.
{"formula": "MoNi6Zn", "space_group": "P4/mmm", "property": "plasma frequency and Fermi velocity", "method": {"name": "r²SCAN", "program": "The DFT code and BoltzTraP2 26.3.1", "known_error": "In our tests on 28 metals, its plasma frequencies missed the measured ones by 13% in the median and were mostly too high, most of all in the magnets Fe and FeSn, at 1.7 and 2.6 times the measured."}, "notes": ["BoltzTraP2 interpolated the bands from 216 irreducible k-points. The sums over the Fermi surface are at 300 K, without spin–orbit coupling. The plasma frequency is Drude's, unscreened. All electrons are taken to have one mean free path λ, which isn't calculated. Correlations that make electrons heavier are left out."], "values": {"plasma_frequency_eV": 2.12, "rms_fermi_velocity_1e5_m_per_s": 2.98, "resistivity_times_mean_free_path_1e-16_ohm_m2": 38.5, "lowest_plasma_frequency_eV": 2.02, "highest_plasma_frequency_eV": 2.17, "resistivity_times_mean_free_path_along_best_axis_1e-16_ohm_m2": 37.7, "resistivity_times_mean_free_path_along_worst_axis_1e-16_ohm_m2": 40.1}, "structure": {"cell": {"a": 3.568, "c": 7.065}, "sites": [["Mo", "1a", 0, 0, 0], ["Ni", "1c", 0.5, 0.5, 0], ["Ni", "1d", 0.5, 0.5, 0.5], ["Ni", "4i", 0, 0.5, 0.2486], ["Zn", "1b", 0, 0, 0.5]], "relaxed_in": "r²SCAN", "starting_structure": "a calculated one from the Open Quantum Materials Database"}, "ground_state": {"method": "r²SCAN", "program": "dft", "energy_above_hull_meV_per_atom": 0, "magnetic_order": "none"}, "notes_on_the_results": {"notes": ["The plasma frequency is 2.17 eV in the ab plane and 2.02 along c, with a root mean square of 2.12. On their own k-mesh, these sums have 0.22 states per eV and atom at the Fermi level.", "The resistivity times λ is 37.7 × 10⁻¹⁶ Ω m² in the ab plane and 40.1 along c, with a harmonic mean of 38.5."]}, "run_times": {"this_property": ["r²SCAN single point with band energies, 2 runs (8 atoms, 486 k-points): 19 s (bands at 90 k-points) and 21 s (bands at 216 k-points) on 4 vCPUs (AMD EPYC).", "r²SCAN single point with band energies (8 atoms, 486 k-points, bands at 320 k-points): 11 s on 16 vCPUs (AMD EPYC).", "BoltzTraP2, band interpolation and Boltzmann transport, 2 runs (8 atoms, 8 bands): 5 s (90 irreducible k-points) and 6 s (216 irreducible k-points) on 4 vCPUs (AMD EPYC).", "Together these used 6.3 vCPU-minutes."]}}